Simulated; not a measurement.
{"formula": "Sc2Ir3Si4", "space_group": "Cmce", "property": "relaxed structure and formation energy", "method": {"name": "r²SCAN", "program": "our DFT code", "known_error": "On alloys and other crystals with few anions or none in our tests, it missed measured formation enthalpies by 0.05 eV per atom and volumes by 1.5% on average. Its competing phases and elements may have used any of our builds. Put on one zero, their energies agreed within 0.13 meV per atom in nine of ten, but about one magnetic run in fifty ended in another state."}, "notes": ["A learned potential took the relaxation's first steps, and DFT finished it. No distortion of lower symmetry was looked for, except any that an order of spins or orbitals brings, so the crystal may be unstable against one.", "The values with spin–orbit coupling rest on a further run, with no atom moved. All the others leave it out. In our tests on six compounds, our DFT code and VASP differed by 0.01 eV per atom on average in the coupling's effect on the formation energy.", "The hull is built from a list of measured and predicted phases of these elements, in the same method. Most of those were relaxed by a learned potential and then loosely by DFT, which in a few left the potential's cell as it was.", "In our tests the cohesive energies of 22 transition metals missed by 0.4 eV per atom on average, and a compound carries its elements' errors in proportion.", "The states at the Fermi level are averaged over about 0.1 eV.", "A label such as Ir1 counts that element's sites, in the structure's order.", "The formation energy is relative to hcp Sc (ferromagnetic in r²SCAN, unlike the real metal; the moments lower that metal by about 40 meV per Sc atom), fcc Ir and diamond Si.", "Our list of phases has no other structure of this formula, so none was compared."], "values": {"formation_energy_eV_per_atom": -0.983, "energy_above_hull_meV_per_atom": 45, "cohesive_energy_eV_per_atom": 6.33, "band_gap_eV": 0.0, "states_at_fermi_level_per_eV_per_atom": 0.38, "unenhanced_sommerfeld_coefficient_mJ_per_K2_per_mol_of_atoms": 0.9, "density_g_per_cm3": 9.48, "volume_Å3_per_atom": 15.16, "magnetic_order": "none", "formation_energy_with_spin_orbit_eV_per_atom": -0.973, "band_gap_with_spin_orbit_eV": 0.0, "states_at_fermi_level_with_spin_orbit_per_eV_per_atom": 0.4, "dimensions_of_bonding": 3, "is_polar": false, "nearest_neighbours_Å": {"Ir–Si": 2.4, "Sc–Si": 2.83}, "neighbours": {"Sc": "8 Si at 2.83 to 3.24 Å, 7 Ir at 2.90 to 3.34 Å and 3 Sc (1 at 3.26 and 2 at 3.47 Å)", "Ir1": "6 Si (4 at 2.40 and 2 at 2.54 Å) and 6 Sc (2 at 3.18 and 4 at 3.19 Å) [icosahedron]", "Ir2": "5 Si (1 at 2.41, 2 at 2.44 and 2 at 2.49 Å), 2 Ir at 2.74 Å and 4 Sc (2 at 2.90 and 2 at 3.34 Å)", "Si1": "3 Ir (2 at 2.40 and 1 at 2.41 Å), 4 Si (2 at 2.74 and 2 at 2.86 Å) and 4 Sc (2 at 2.84 and 2 at 2.97 Å)", "Si2": "5 Ir (2 at 2.44, 2 at 2.49 and 1 at 2.54 Å), 4 Sc (1 at 2.83, 2 at 2.98 and 1 at 3.24 Å) and 2 Si at 2.86 Å"}, "lowest_mixture_of_other_formulas": [{"formula": "ScIrSi", "space_group": "Pnma", "share_of_atoms": 0.625, "formation_energy_eV_per_atom": -1.234, "structure_is_from": "the Materials Project"}, {"formula": "Ir3Si5", "space_group": "P2_1/c", "share_of_atoms": 0.222, "formation_energy_eV_per_atom": -0.666, "structure_is_from": "the Materials Project"}, {"formula": "ScIr3Si7", "space_group": "R-3c", "share_of_atoms": 0.153, "formation_energy_eV_per_atom": -0.715, "structure_is_from": "the Materials Project"}], "energy_above_that_mixture_meV_per_atom": 45}, "structure": {"cell": {"a": 5.482, "b": 14.289, "c": 6.969}, "sites": [["Sc", "8f", 0, 0.1039, 0.4028], ["Ir", "4a", 0, 0, 0], ["Ir", "8e", 0.25, 0.2669, 0.25], ["Si", "8e", 0.25, 0.4356, 0.25], ["Si", "8f", 0, 0.1776, 0.0257]], "relaxed_in": "r²SCAN", "before_relaxation": {"source": "a calculated one from the Alexandria database", "space_group": "Cmce", "cell": {"a": 5.519, "b": 14.344, "c": 7.002}, "sites": [["Sc", "8f", 0, 0.1029, 0.4034], ["Ir", "4a", 0, 0, 0], ["Ir", "8e", 0.25, 0.2671, 0.25], ["Si", "8e", 0.25, 0.4363, 0.25], ["Si", "8f", 0, 0.1773, 0.0261]]}}, "notes_on_the_results": {"notes": ["The relaxed crystal is itself among the listed phases, one from Alexandria.", "No lower state came from starting with parallel or opposed spins."]}, "run_times": {"relaxation_and_ground_state": ["The learned potential PET-MAD, first guess at the structure, which DFT may not use (18 atoms): 20 s on 4 vCPUs (AMD EPYC).", "Our DFT code, r²SCAN single point, 12 runs: from 11 s (18 atoms, 144 k-points, light settings) to 5.8 min (36 atoms, 72 k-points, spin-polarised, light settings) on 4 vCPUs, summing to 13 min.", "Our DFT code, r²SCAN single point (36 atoms, 96 k-points, spin-polarised, light settings): 37 s on 16 vCPUs (AMD EPYC).", "Our DFT code, r²SCAN relaxation, 2 runs (18 atoms, 5 steps): 25 s (160 k-points) and 79 s (320 k-points) on 4 vCPUs.", "Our DFT code, r²SCAN single point with band energies (18 atoms, 160 k-points, bands at 152 k-points): 3 s on one H100 GPU.", "Our DFT code, r²SCAN single point with density of states (18 atoms, 72 k-points, 576-point k-mesh for the density of states): 1.9 min on 4 vCPUs (AMD EPYC 7R43).", "Our DFT code, r²SCAN+SOC single point with density of states (18 atoms, 72 k-points, 576-point k-mesh for the density of states): 45 s on 16 vCPUs (AMD EPYC).", "Together these used 91 vCPU-minutes and 3 s of an H100."]}}